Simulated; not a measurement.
{"formula": "Pr2(CN2)NBr", "space_group": "Cmmm", "property": "effective masses", "method": {"name": "r²SCAN without spin–orbit coupling or phonons, as the bare bands' conductivity masses, averaged over each edge's carriers at 300 K", "program": "Our DFT code and BoltzTraP2 26.3.1", "known_error": "We have no test with 4f electrons in the core, and in our tests against HSE06 with spin–orbit coupling, r²SCAN's mean masses were 8% off for the electrons of 12 semiconductors and 13% off for the holes of nine, which were mostly too light."}, "notes": ["A carrier's mass is the harmonic mean over directions.", "The distance to the next band is the least at one k-point, among the states within 0.1 eV of the edge.", "Real 4f levels, which are left out, can lie within the gap, and then take the place of a band edge.", "Coordinates of k are in the reciprocal axes of the conventional cell.", "The remaining notes are on the crystal's structure and ground state.", "Pr is calculated as trivalent, with its 4f electrons held in the core, so their moment and levels are left out. Its PAW file is pslibrary's, regenerated with an added f projector that was set by agreement with VASP.", "The gap in r²SCAN is typically 20 to 30% too narrow, by our tests."], "structure": {"cell": {"a": 9.63, "b": 13.531, "c": 3.929}, "sites": [["Pr", "4g", 0.2156, 0, 0], ["Pr", "4j", 0, 0.3639, 0.5], ["C", "4e", 0.25, 0.25, 0], ["N", "4h", 0.3456, 0, 0.5], ["N", "8p", 0.1726, 0.3221, 0], ["Br", "4j", 0, 0.1261, 0.5]], "relaxed_in": "r²SCAN", "starting_structure": "a calculated one, made by putting other elements into a structure from the Materials Project or the Crystallography Open Database and relaxing it with the learned potential PET-OMat"}, "values": {"electron_mass_mₑ": 0.71, "electron_masses_by_direction_mₑ": {"along b": 0.58, "along c": 0.76, "along a": 0.85}, "electron_density_of_states_mass_mₑ": 0.69, "effective_density_of_conduction_states_at_300_K_per_cm3": 1.4e+19, "conduction_bottom_at": "zone-boundary point k = (0, 1, 0)", "distance_to_the_next_conduction_band_eV": 0.93, "hole_mass_mₑ": 1.3, "hole_masses_by_direction_mₑ": {"along c": 0.57, "along b": 2.7, "along a": 4.3}, "hole_density_of_states_mass_mₑ": 1.6, "effective_density_of_valence_states_at_300_K_per_cm3": 5.2e+19, "valence_top_at": "zone-boundary point k = (0, 0, 0.5)", "distance_to_the_next_valence_band_eV": 0.43}, "ground_state": {"method": "r²SCAN", "program": "our DFT code", "energy_above_hull_meV_per_atom": 0, "magnetic_order_without_4f_moments": "none"}, "run_times": {"this_property": ["Our DFT code, r²SCAN single point with band energies (14 atoms, 40 k-points, bands at 48 k-points): 14 s on 4 vCPUs (Intel Xeon).", "Our DFT code, r²SCAN single point with band energies, 4 runs (14 atoms, 40 k-points): from 10 s (bands at 253 k-points) to 51 s (bands at 320 k-points) on 16 vCPUs (Intel Xeon), summing to 96 s.", "BoltzTraP2, band interpolation and Boltzmann transport (14 atoms, 2 bands, 492 irreducible k-points): 5 s on 4 vCPUs (AMD EPYC).", "Together these used 27 vCPU-minutes."]}}